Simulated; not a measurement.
{"formula": "Y6Pd2Al", "space_group": "Immm", "property": "orbital make-up of the electronic states", "method": {"name": "r²SCAN, with Löwdin's projections of the states", "program": "our DFT code", "known_error": "In our tests on 61 crystals, our DFT code and VASP agreed within 0.05 eV on a centre and 1 point on a share nine times in ten, but another choice of orbitals often changes a share by 10 to 60% of itself, and typically moves a centre by 0.1 eV, or by 0.3 for an early metal's d and 0.7 for a metal's p."}, "notes": ["Our DFT code projects the states on free atoms' orbitals, made orthogonal by Löwdin's method, and our own script averages over energy, so counts and shares are approximate.", "A shell's centre is the mean energy of the middle 80% of its filled states, over all its element's atoms, and its marks are the means around their 10% and 90% points. Its count includes its share of the bonds, so a formally empty shell has one too.", "Energies are from the Fermi level, and states are counted down to −12 eV, or −17 for Y 4d and Al 3p. A shell may have gaps between its marks, so its centre is a mean and needn't be a level. Weight in a distant band can pull a mark far out, and the centre too.", "Densities of states are of both spins, and are converged to about 5%, except beside narrow peaks and in dips. Those at the Fermi level are averaged over about 0.1 eV, so beside a steep edge they take in its tail.", "The rest of the states lies in shells that aren't named, such as most elements' outer s, or in no orbital, as between the atoms. Most metals' empty p shells aren't projected on, so their neighbours' counts and shares take in part of that weight.", "The d shell of Y is wide enough to take in part of the neighbours' states, so its weight in the filled states and at the Fermi level can be too high."], "values": {"filled_shells": {"Y 4d": {"electrons_per_atom": 2.0, "centre_eV": -1.54, "lower_mark_eV": -4.0, "upper_mark_eV": -0.2}, "Pd 4d": {"electrons_per_atom": 9.2, "centre_eV": -3.74, "lower_mark_eV": -4.3, "upper_mark_eV": -2.9}, "Al 3p": {"electrons_per_atom": 2.5, "centre_eV": -1.72, "lower_mark_eV": -3.4, "upper_mark_eV": -0.6}}, "states_at_the_fermi_level_per_eV_per_atom": 0.72, "mean_states_per_eV_per_atom_in_ranges_from_the_fermi_level": {"−1.5 to 0 eV": 0.75, "−0.3 to 0 eV": 0.92, "0 to 0.3 eV": 0.68, "0 to 1.5 eV": 1.16}, "shares_at_the_fermi_level_percent": {"Y 4d": 75, "Al 3p": 4, "Pd 4d": 3, "the rest": 18}, "states_at_the_fermi_level_per_eV_per_atom_of_its_element": {"Y 4d": 0.81, "Pd 4d": 0.11, "Al 3p": 0.26}}, "structure": {"cell": {"a": 9.456, "b": 9.77, "c": 10.311}, "sites": [["Y", "8l", 0, 0.3063, 0.2364], ["Y", "8m", 0.1996, 0, 0.1708], ["Y", "8n", 0.2871, 0.3201, 0], ["Pd", "4g", 0, 0.1594, 0], ["Pd", "4i", 0, 0, 0.3667], ["Al", "2b", 0, 0.5, 0.5], ["Al", "2d", 0.5, 0, 0.5]], "relaxed_in": "r²SCAN", "starting_structure": "a calculated one from the Alexandria database"}, "ground_state": {"method": "r²SCAN", "program": "our DFT code", "energy_above_hull_meV_per_atom": 4, "magnetic_order": "none"}, "notes_on_the_results": {"notes": ["Within 1.5 eV of the Fermi level the density of states, per eV and atom and averaged over about 0.1 eV, is highest (1.60) at +0.95 eV. Within 1.5 eV of the Fermi level it is lowest (0.43) at −1.45 eV."]}, "run_times": {"this_property": ["Our DFT code, r²SCAN single point with density of states (18 atoms, 6×6×6 k-mesh, 10×10×10 k-mesh for the density of states): 1.8 min on 16 vCPUs (AMD EPYC)."]}}